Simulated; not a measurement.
{"formula": "SnSi7N10", "space_group": "Pc", "property": "relaxed structure and formation energy", "method": {"name": "r²SCAN", "program": "dft", "known_error": "On compounds other than oxides and halides in our tests, it missed measured formation enthalpies by 0.06 eV per atom and volumes by 1.6% on average. Its competing phases and elements may have used any of our builds. Put on one zero, their energies agreed within 0.13 meV per atom in nine of ten, but about one magnetic run in fifty ended in another state."}, "notes": ["A learned potential took the relaxation's first steps, and DFT finished it. No distortion of lower symmetry was looked for, except any that an order of spins or orbitals brings, so the crystal may be unstable against one.", "The values with spin–orbit coupling rest on a further run, with no atom moved. All the others leave it out.", "The hull is built from a list of measured and predicted phases of these elements, in the same method. Most of those were relaxed by a learned potential and then loosely by DFT, which in a few left the potential's cell as it was.", "A label such as Si1 counts that element's sites, in the structure's order.", "The formation energy is relative to grey Sn, diamond Si and N₂ molecules.", "Our list of phases has no other structure of this formula, so none was compared.", "The relaxed crystal is itself among the listed phases, one from the Materials Project.", "The gap in r²SCAN is typically 20 to 30% too narrow, by our tests."], "values": {"formation_energy_eV_per_atom": -1.063, "energy_above_hull_meV_per_atom": 101, "cohesive_energy_eV_per_atom": 5.72, "band_gap_eV": 3.11, "gap_is_direct": false, "least_direct_gap_eV": 3.45, "density_g_per_cm3": 3.53, "volume_Å3_per_atom": 11.91, "magnetic_order": "none", "formation_energy_with_spin_orbit_eV_per_atom": -1.062, "band_gap_with_spin_orbit_eV": 3.08, "least_direct_gap_with_spin_orbit_eV": 3.41, "dimensions_of_bonding": 3, "is_polar": true, "nearest_neighbours_Å": {"Si–N": 1.65, "Sn–N": 2.24}, "neighbours": {"Sn": "4 N (1 at 2.24 and 3 at 2.57 to 2.87 Å) [SnN₄, all to one side, with angles of 59 to 125°; 1 more N at 3.09 Å]", "Si1, Si2, Si3, Si4, Si5, Si6 and Si7": "4 N at 1.65 to 1.83 Å [SiN₄, with angles of 88 to 121°]", "N1, N3, N5, N6, N7 and N8": "3 Si at 1.70 to 1.75 Å", "N2": "2 Si at 1.68 and 1.71 Å (141° apart) and 1 Sn at 2.24 Å", "N4 and N10": "3 Si at 1.74 to 1.83 Å and 1 Sn at 2.57 to 2.65 Å", "N9": "2 Si at 1.65 and 1.66 Å (153° apart) and 1 Sn at 2.87 Å"}, "shortest_distances_of_other_pairs_Å": {"Si–Si": 2.53, "Sn–Si": 3.06}, "lowest_mixture_of_other_formulas": [{"formula": "Si3N4", "space_group": "P6_3/m", "share_of_atoms": 0.907, "formation_energy_eV_per_atom": -1.283, "structure_is_from": "the Materials Project"}, {"formula": "Sn", "share_of_atoms": 0.056}, {"formula": "N2", "space_group": "Pa-3", "share_of_atoms": 0.037, "formation_energy_eV_per_atom": -0.016, "structure_is_from": "the Materials Project"}], "energy_above_that_mixture_meV_per_atom": 101}, "structure": {"cell": {"a": 6.811, "b": 6.769, "c": 9.685, "beta": 106.22}, "sites": [["Sn", "2a", 0.0113, 0.0036, 0.0022], ["Si", "2a", 0.1215, 0.4032, 0.4073], ["Si", "2a", 0.3088, 0.3832, 0.7157], ["Si", "2a", 0.3675, 0.0257, 0.3493], ["Si", "2a", 0.4977, 0.3689, 0.0199], ["Si", "2a", 0.5491, 0.0243, 0.6572], ["Si", "2a", 0.6755, 0.3639, 0.3241], ["Si", "2a", 0.8575, 0.379, 0.6417], ["N", "2a", 0.0904, 0.4272, 0.7678], ["N", "2a", 0.1733, 0.1666, 0.368], ["N", "2a", 0.3012, 0.4983, 0.557], ["N", "2a", 0.3228, 0.1292, 0.6952], ["N", "2a", 0.4509, 0.1183, 0.0025], ["N", "2a", 0.5113, 0.4605, 0.8565], ["N", "2a", 0.5691, 0.1354, 0.3022], ["N", "2a", 0.7143, 0.4146, 0.158], ["N", "2a", 0.7466, 0.1638, 0.6553], ["N", "2a", 0.9, 0.3717, 0.4656]], "relaxed_in": "r²SCAN", "before_relaxation": {"source": "a calculated one from the Alexandria database", "space_group": "Pc", "cell": {"a": 6.85, "b": 6.829, "c": 9.75, "beta": 106.11}, "sites": [["Sn", "2a", 0, 0.0021, 0], ["Si", "2a", 0.1224, 0.4021, 0.4069], ["Si", "2a", 0.309, 0.3827, 0.7157], ["Si", "2a", 0.3675, 0.0251, 0.3497], ["Si", "2a", 0.4972, 0.3689, 0.0199], ["Si", "2a", 0.5497, 0.0243, 0.6571], ["Si", "2a", 0.6751, 0.364, 0.324], ["Si", "2a", 0.8577, 0.3786, 0.6417], ["N", "2a", 0.0903, 0.427, 0.7679], ["N", "2a", 0.1728, 0.1662, 0.367], ["N", "2a", 0.3009, 0.4979, 0.5569], ["N", "2a", 0.3252, 0.1297, 0.6962], ["N", "2a", 0.4528, 0.1185, 0.0029], ["N", "2a", 0.5108, 0.4611, 0.8565], ["N", "2a", 0.5709, 0.1347, 0.3027], ["N", "2a", 0.7142, 0.4154, 0.1578], ["N", "2a", 0.7494, 0.1619, 0.6548], ["N", "2a", 0.8998, 0.3723, 0.4651]]}}, "notes_on_the_results": {"notes": ["Through its 4 N, Sn shares edges with 2 Si, and corners with 6 Si. Through its 4 N, each Si shares edges with 0 to 1 Sn and 0 to 1 Si, and corners with 0 to 2 Sn and 5 to 8 Si (Si–N–Si 111 to 153°).", "No moments survive from a start with parallel spins.", "The band gap is indirect, from the zone-boundary point k = (0.5, 0.5, 0) to the zone-boundary point k = (0, 0.5, 0). The least direct gap lies at the zone-boundary point k = (0, 0.5, 0). Here k is in the reciprocal axes of the conventional cell."]}, "run_times": {"relaxation_and_ground_state": ["The learned potential PET-MAD, first guess at the structure, which DFT may not use (36 atoms): 23 s on 4 vCPUs (Intel Xeon).", "r²SCAN single point, 2 runs (36 atoms): 16 s (24 k-points, spin-polarised) and 21 s (90 k-points) on 16 vCPUs (AMD EPYC).", "r²SCAN single point (36 atoms, 18 k-points): 24 s on 4 vCPUs (AMD EPYC).", "r²SCAN relaxation (36 atoms, 24 k-points, 5 steps): 16 s on 16 vCPUs (AMD EPYC).", "r²SCAN single point with band energies, 3 runs (36 atoms, 24 k-points): from 11 s (bands at 10 k-points) to 28 s (bands at 65 k-points) on 16 vCPUs (AMD EPYC), summing to 54 s.", "r²SCAN+SOC single point with band energies (36 atoms, 18 k-points, bands at 12 k-points): 24 s on 16 vCPUs (AMD EPYC).", "Together these used 38 vCPU-minutes."]}}